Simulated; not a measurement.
{"formula": "Ba2MgReO6", "space_group": "Fm-3m", "property": "plasma frequency and Fermi velocity", "method": {"name": "r²SCAN", "program": "The DFT code and BoltzTraP2 26.3.1", "known_error": "In our tests on 28 metals, its plasma frequencies missed the measured ones by 13% in the median and were mostly too high, most of all in the magnets Fe and FeSn, at 1.7 and 2.6 times the measured."}, "notes": ["BoltzTraP2 interpolated the bands from 2456 irreducible k-points. The sums over the Fermi surface are at 300 K, without spin–orbit coupling. The plasma frequency is Drude's, unscreened. All electrons are taken to have one mean free path λ, which isn't calculated. Correlations that make electrons heavier are left out.", "These are the figures of the magnetic order that is given, and can change much with that order.", "The remaining notes are on the crystal's structure and ground state.", "Without a U, r²SCAN can turn an insulating oxide or halide with moments into a metal.", "The magnetic orders were compared without spin–orbit coupling, which is strong on Re, and can change which is lowest.", "r²SCAN can give a metal moments that are too large, or that the real one lacks, and can choose the wrong order."], "caution": "The crystal's structure or ground state is in some doubt; see the notes after the results.", "values": {"plasma_frequency_eV": 1.44, "rms_fermi_velocity_1e5_m_per_s": 1.67, "resistivity_times_mean_free_path_1e-16_ohm_m2": 44.8, "spin_polarisation_of_current_percent": 100}, "structure": {"cell": {"a": 8.084}, "sites": [["Ba", "8c", 0.25, 0.25, 0.25], ["Mg", "4a", 0, 0, 0], ["Re", "4b", 0.5, 0.5, 0.5], ["O", "24e", 0.2616, 0, 0]], "relaxed_in": "r²SCAN", "starting_structure": "a measured one from the Crystallography Open Database"}, "ground_state": {"method": "r²SCAN", "program": "dft", "energy_above_hull_meV_per_atom": 0, "magnetic_order": "ferromagnetic"}, "notes_on_the_results": {"notes": ["The mean plasma frequency is 1.44 eV for the majority spin and 0.00 eV for the minority spin, which add in squares. In these sums the two spins have 0.38 and 0.00 states per eV and atom. With one relaxation time, the current's spin polarisation is 100%, in favour of the majority spin.", "The remaining notes are on the crystal's structure and ground state.", "The Re ions lie on a symmetry axis and, by a rough count from the net moment, may have their d level partly filled. Uniform strains that split it led to no clearly lower state, but no run started from a Jahn–Teller distortion that alternates from ion to ion. So r²SCAN could have missed a gap that needs such a distortion, or an order of the orbitals or charges."]}, "run_times": {"this_property": ["r²SCAN single point with band energies, 12 runs (10 atoms, 1,024 k-points, spin-polarised): from 7 s (bands at 29 k-points) to 33 s (bands at 1,228 k-points) on 16 vCPUs (AMD EPYC), summing to 3.9 min.", "BoltzTraP2, band interpolation and Boltzmann transport, 6 runs (10 atoms, 4 bands): from 3 s (29 irreducible k-points) to 81 s (2,456 irreducible k-points) on 4 vCPUs (Intel Xeon), summing to 1.8 min.", "Together these used 70 vCPU-minutes."]}}